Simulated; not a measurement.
{"formula": "Li4CaB10O16(OH)4", "space_group": "Pnc2", "property": "point defect", "of": {"defect": "Mg on Li's site", "site": ["Li", "4c", 0.3246, 0.5464, 0.1907]}, "method": {"name": "r²SCAN supercell at one k-point, searched from several starting structures in PBEsol, corrected for its size, and set against HSE06's band edges", "program": "VASP 6.6.1, with our DFT code for the band edges and the permittivity, and pydefect 0.10.1 for the correction"}, "notes": ["Charges from +1 to −1 were calculated, in a supercell of 156 atoms whose images lie 12.1 Å apart. There, at one mean-value k-point, away from Γ, VASP relaxed twelve defect structures with PBEsol, and then, with r²SCAN, the best at each charge that the defect held. A relaxation stops, often at its first step in the second functional, once it is predicted to gain under 4 meV more in the first or 8 meV in the second, and that gain is counted. One that runs out of steps may have up to 50 meV left. The size correction (after Kumagai and Oba) uses a static permittivity of 6.5 to 8.6 by axis. Of two sites it is on the one that is lowest at a charge of +1, by 0.05 eV in PBEsol. Its other charges were started only there, and on another site its levels may differ.", "This Mg has its usual valence at a charge of +1, so at −1 the last electrons may be trapped on the host's atoms beside it, or lie in its own 3s shell. Only the nearest neighbours are listed, so longer bonds may be left out. HSE06 often makes so wide a gap too narrow, by a few tenths of an eV or, in the widest, by over 2 eV, so levels may lie further from one edge or both than is given, and one just inside the true gap may be missed. The edges' error also passes into the formation energies of charged states, and of those with a shallow or localised carrier.", "The remaining notes are on the crystal's structure and ground state.", "The gap in r²SCAN is typically 20 to 30% too narrow, by our tests."], "caution": "Some of these results are doubtful; see the notes after them.", "structure": {"cell": {"a": 8.284, "b": 8.793, "c": 9.335}, "sites": [["Li", "4c", 0.1767, 0.057, 0], ["Li", "4c", 0.3246, 0.5464, 0.1907], ["Ca", "2a", 0, 0, 0.372], ["H", "4c", 0.3194, 0.1211, 0.3649], ["H", "4c", 0.3147, 0.6475, 0.7686], ["B", "2a", 0, 0, 0.7206], ["B", "2b", 0.5, 0, 0.9676], ["B", "4c", 0.0714, 0.7484, 0.608], ["B", "4c", 0.1821, 0.225, 0.752], ["B", "4c", 0.3165, 0.7231, 0.4516], ["B", "4c", 0.4304, 0.2399, 0.0945], ["O", "4c", 0.0665, 0.1811, 0.1611], ["O", "4c", 0.0976, 0.5976, 0.1191], ["O", "4c", 0.1016, 0.0932, 0.8077], ["O", "4c", 0.1779, 0.6606, 0.5354], ["O", "4c", 0.2193, 0.1753, 0.3747], ["O", "4c", 0.2441, 0.6685, 0.8481], ["O", "4c", 0.3257, 0.1752, 0.6744], ["O", "4c", 0.3944, 0.0925, 0.0641], ["O", "4c", 0.399, 0.5996, 0.3815], ["O", "4c", 0.4277, 0.6935, 0.051]], "relaxed_in": "r²SCAN", "starting_structure": "a calculated one from the Materials Project"}, "values": {"host_band_gap_eV": 6.85, "stable_charges": [1, -1], "transition_levels": [{"charges": "+1/-1", "above_valence_band_eV": 4.54, "below_conduction_band_eV": 2.31}], "formation_energy_with_fermi_level_at_valence_band_top_eV": {"+1": -2.46, "-1": 6.62}, "formation_energy_with_fermi_level_in_mid_gap_eV": 0.96, "growth_for_these_energies": {"favours_the_defect": "most", "chemical_potentials_from_elements_at_0_K_eV": {"Mg": -4.55, "Li": -2.87}, "in_equilibrium_with": ["H₂ gas at 1000 K and 1 bar", "solid Ca₂B₈O₁₃(OH)₂ from the Materials Project", "solid CaB₃O₄(OH)₃ from the Materials Project", "solid Li₃B₅O₈(OH)₂ from the Materials Project", "solid Mg₂[B₂O₄(OH)](OH) from the Materials Project"]}}, "ground_state": {"method": "r²SCAN", "program": "our DFT code", "energy_above_hull_meV_per_atom": 2, "magnetic_order": "none"}, "notes_on_the_results": {"notes": ["Aligned by the mean electrostatic potential, HSE06's valence-band top lies 0.86 eV below r²SCAN's, and its conduction-band bottom 0.39 eV above r²SCAN's, whose gap is 5.60 eV with the supercell's settings. Unless it is said below, a deep level stays put while those edges move, so its depth changes by that edge's shift.", "The level (+1/−1) takes more than one electron at once (negative U), and there the charge 0 lies 0.70 eV higher with its electron self-trapped (and its self-interaction taken out).", "At a charge of +1, it has 5 O at 1.94 to 2.30 Å, where Li had 5 O at 1.94 to 2.47 Å. At a charge of −1, it has 6 O at 1.92 to 2.33 Å, where Li had 5 O at 1.94 to 2.47 Å, and lies 0.5 Å off the site, and one H atom has moved 1.6 Å off its site.", "These energies put the crystal 2 meV per atom above its competing phases of other formulas, which is within the functional's error, so it is taken as level with them, which narrows the chemical potentials' range or fixes them.", "At a charge of 0 at least one starting structure didn't settle, or rearranged the whole cell, and is left out. At a charge of −1 the extra electrons spread widely from each of the search's usual starting structures that settled in PBEsol, whose conduction band lies too low. So four distorted starting structures were relaxed again at a k-point where that band lies 0.27 eV higher. The lowest structure that kept those electrons localised was relaxed in r²SCAN at the usual k-point, and kept them there too.", "These further numbers aren't settled. The distortion that traps the electron costs 2.52 eV, so that its light would peak at 2.73 eV.", "With the Fermi level at the valence-band top, the formation energy is 2.78 eV at a charge of 0. By these runs that charge is never stable.", "H₂ and O₂ are taken as no richer than at 1000 K and 1 bar, and all else is at 0 K. With the Fermi level less than 2.46 eV above the valence-band top, or less than 0.24 eV below the conduction-band bottom, its energy is below zero, so it would form until it had pushed the Fermi level back."], "on_the_method": {"known_error": "Twenty donors' levels were 0.15 eV from measured ones on average, but the seven deeper than 0.1 eV were 0.4 off and the worst 1.4; formation energies were 0.5 eV off for Schottky and Frenkel pairs, nearly all in halides, and a like calculation of neutral oxygen vacancies was 0.8 eV off."}}, "run_times": {"this_property": ["Our DFT code, r²SCAN single point (78 atoms, 3×3×3 k-mesh): 28 s on 16 vCPUs (Intel Xeon).", "Our DFT code, HSE06 single point (78 atoms, 8 k-points): 5.0 min on 16 vCPUs (Intel Xeon).", "Our DFT code, r²SCAN single point with band energies (78 atoms, 36 k-points, bands at 4 k-points): 17 s on 16 vCPUs (AMD EPYC).", "Our DFT code, r²SCAN DFPT Γ-point phonons, permittivity and Born charges with their ground state (78 atoms, 3×3×3 k-mesh, further k-points of its own for the field's response): 13 min on 16 vCPUs (Intel Xeon).", "pydefect, finite-size charge corrections, 19 runs: 2 to 6 s each on 4 vCPUs (AMD EPYC), summing to 52 s.", "Its runs, timed or not, include those on the perfect crystal, and any on an element, but not those behind its hull of competing phases."]}}